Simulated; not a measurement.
{"formula": "KTlAl2Cl8", "space_group": "R-3", "property": "refractive index and optical absorption", "method": {"name": "r²SCAN with spin–orbit coupling, by independent particles, with the shift that would give HSE06's gap without the coupling, and without excitons, local fields or phonons", "program": "dft", "known_error": "In our tests it missed 15 measured gaps of compounds of Tl, Pb or Bi by 0.4 eV on average, mostly too low, and eight refractive indices were 4% too high."}, "notes": ["Each transition is smeared by 0.1 eV, which limits how well an onset is placed.", "In our tests on five halides of Tl or Pb, HSE06's gap with the coupling was 0.4 to 1.0 eV narrower than the measured one.", "The remaining notes are on the crystal's structure and ground state.", "Without spin–orbit coupling, the gap in r²SCAN+rVV10 of a halide of Tl or Pb is typically about 10% too narrow.", "With spin–orbit coupling a gap in r²SCAN+rVV10 is usually too narrow, so it needn't be nearer the real one than the gap without."], "values": {"refractive_index_at_long_wavelengths": 1.69, "electronic_permittivity": 2.86, "refractive_index_at_589_nm": 1.72, "refractive_index_at_589_nm_by_polarisation": {"across c": 1.71, "along c": 1.72}, "birefringence_at_long_wavelengths": 0.012, "birefringence_at_589_nm": 0.013, "abbe_number": 40, "onset_of_direct_absorption_at_1_per_μm_eV": 5.98, "onset_above_band_gap_eV": 0.05, "onset_of_direct_absorption_at_10_per_μm_eV": 5.98, "direct_absorption_at_589_nm_per_μm": 0, "efficiency_of_an_ideal_solar_cell_0.5_μm_thick_by_direct_absorption_percent": 0.0}, "structure": {"cell": {"a": 6.6, "c": 26.787}, "sites": [["K", "3a", 0, 0, 0], ["Tl", "3b", 0, 0, 0.5], ["Al", "6c", 0, 0, 0.2411], ["Cl", "6c", 0, 0, 0.1613], ["Cl", "18f", -0.0003, 0.3982, 0.9347]], "relaxed_in": "r²SCAN+rVV10", "starting_structure": "a calculated one from the Alexandria database"}, "ground_state": {"method": "r²SCAN+rVV10", "program": "dft", "energy_above_hull_meV_per_atom": 9, "magnetic_order": "none"}, "notes_on_the_results": {"notes": ["Every transition is moved up by 0.74 eV, which without the coupling would make the least direct gap 6.61 eV, as in HSE06. The coupling narrows r²SCAN's least direct gap by 0.63 eV, to 5.24 eV, which the shift makes 5.98 eV. It narrows r²SCAN's band gap by 0.62 eV, and the same change turns the 6.56 eV in HSE06 into 5.93 eV.", "Up to 13 eV, the mean ε₂, smoothed by 0.1 eV, has peaks of 2.2 at 6.2 eV, 3.2 at 7.7 eV, 4.0 at 9.8 eV and 4.5 at 10.7 eV.", "Without the coupling, by the same functional and shift, absorption would reach 1 per μm at 6.61 eV, which is 0.05 eV above its band gap of 6.56 eV; the index at 589 nm would be 1.71; the Abbe number would be 42.1; a film's efficiency would be 0.0%."]}, "run_times": {"this_property": ["r²SCAN single point, 2 runs (12 atoms): 7 s (32 k-points) and 17 s (196 k-points) on 4 vCPUs (Intel Xeon).", "r²SCAN single point with band energies, 2 runs (12 atoms, 32 k-points): 7 s (bands at 53 k-points) and 12 s (bands at 52 k-points) on 16 vCPUs (Intel Xeon).", "r²SCAN single point with band energies (12 atoms, 32 k-points, bands at 15 k-points): 10 s on 4 vCPUs (Intel Xeon).", "HSE06 single point with band energies (12 atoms, 25 k-points, bands at 5 k-points): 9 s on 16 vCPUs (AMD EPYC).", "r²SCAN+SOC single point with band energies (12 atoms, 32 k-points, with a search for the band edges over many further k-points): 9 s on 16 vCPUs (Intel Xeon).", "r²SCAN+SOC single point with independent-particle optics (12 atoms, 81 k-points, 2,187-point k-mesh for the optics, 214 bands): 13 min on 16 vCPUs (Intel Xeon).", "r²SCAN single point with independent-particle optics (12 atoms, 81 k-points, 2,187-point k-mesh for the optics, 107 bands): 59 s on 16 vCPUs (Intel Xeon).", "r²SCAN single point with independent-particle optics (12 atoms, 81 k-points, 107 bands, k·p interpolation between the k-points): 34 s on 4 vCPUs (Intel Xeon).", "Together these used 4.1 vCPU-hours."]}}